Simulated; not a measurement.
{"formula": "Tm3Co11B4", "space_group": "P6/mmm", "property": "magnetic moments under pressure", "method": {"name": "r²SCAN, from cells of slightly less and more volume with the shape and atoms relaxed, at 0 K", "program": "our DFT code", "known_error": "In our tests of r²SCAN on three strongly magnetic metals, the net moment's fall with pressure was within 12% of the measured one in two of them, but three times too small in YFe₂, and in 29 crystals whose d ln m/d ln V was 1 or more, another meta-GGA found no magnetic order in half, and typically differed by a factor of two in the rest; none of those tests used our PAW files with 4f in the core."}, "notes": ["The remaining notes are on the crystal's structure and ground state.", "Tm is calculated as trivalent, with its 4f electrons held in the core, so their moment and levels are left out. Its PAW file is pslibrary's, regenerated with an added f projector that was set by agreement with VASP.", "r²SCAN puts the magnetic metals Cr, Fe and Co too low in energy beside many of their compounds, so one that has been made can seem unstable, most of all where that element is among its competing phases.", "r²SCAN can give a metal moments that are too large, or that the real one lacks, and can choose the wrong order."], "caution": "Some of these results are doubtful; see the notes after them.", "structure": {"cell": {"a": 4.982, "c": 9.654}, "sites": [["Tm", "1a", 0, 0, 0], ["Tm", "2e", 0, 0, 0.3444], ["Co", "2c", "1/3", "2/3", 0], ["Co", "3g", 0.5, 0, 0.5], ["Co", "6i", 0.5, 0, 0.1994], ["B", "4h", "1/3", "2/3", 0.3518]], "relaxed_in": "r²SCAN", "starting_structure": "a calculated one from the Materials Project"}, "values": {"log_moment_slope_with_log_volume": 1.32, "hydrostatic_bulk_modulus_GPa": 186}, "ground_state": {"method": "r²SCAN", "program": "our DFT code", "energy_above_hull_meV_per_atom": 29, "magnetic_order_without_4f_moments": "ferromagnetic", "kind_of_order_is_decided_in_this_method": false}, "notes_on_the_results": {"notes": ["With 2% less and more volume (steps of 0.02 in ln V), and the shape and atoms relaxed, in the same magnetic order, the pressure changes by +3.87 and −3.56 GPa, which is a bulk modulus of 186 GPa. Each 1% of volume changes a by 0.35% and c by 0.31%.", "The integral of the spin density's size, which is 0.82 μB per atom, changes by −2.76% when squeezed and by +2.50% when stretched, so d ln m/d ln V is 1.32. The net moment changes by −0.265 and +0.232 μB per formula unit.", "Its elastic constants didn't settle whether the structure is mechanically stable, and these results are for it with its symmetry kept.", "The remaining notes are on the crystal's structure and ground state.", "The magnetic order is undecided, since the lowest states are too close to rank with confidence."]}, "run_times": {"this_property": ["Our DFT code, r²SCAN relaxation in a fixed cell, 5 runs (18 atoms, 500 k-points, spin-polarised): from 86 s (3 steps) to 2.0 min (4 steps) on 16 vCPUs (AMD EPYC), summing to 8.0 min."]}}